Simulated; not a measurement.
{"formula": "RbNb3O6(TeO3)2", "space_group": "Pbcm", "property": "orbital make-up of the electronic states", "method": {"name": "r²SCAN, with Löwdin's projections of the states", "program": "our DFT code", "known_error": "In our tests on 61 crystals, our DFT code and VASP agreed within 0.05 eV on a centre and 1 point on a share nine times in ten, but another choice of orbitals often changes a share by 10 to 60% of itself, and typically moves a centre by 0.1 eV, or by 0.3 for an early metal's d and 0.7 for a metal's p."}, "notes": ["Our DFT code projects the states on free atoms' orbitals, made orthogonal by Löwdin's method, and our own script averages over energy, so counts and shares are approximate.", "A shell's centre is the mean energy of the middle 80% of its filled states, over all its element's atoms, and its marks are the means around their 10% and 90% points. Its count includes its share of the bonds, so a formally empty shell has one too.", "What a shell has below the lowest energy that is counted, as in the 2s bands of N, O and F, is left out, so its count can be short.", "Energies are from the valence-band top, and states are counted down to −12 eV, or −17 for Rb 4p and Te 5s. A shell may have gaps between its marks, so its centre is a mean and needn't be a level. Weight in a distant band can pull a mark far out, and the centre too.", "The shares of the highest filled and the lowest empty state are means over any states that are degenerate with them. Those within 0.3 eV can differ, since a flatter band nearby can outweigh that state.", "The rest of the states lies in shells that aren't named, such as most elements' outer s, or in no orbital, as between the atoms. Most metals' empty p shells aren't projected on, so their neighbours' counts and shares take in part of that weight.", "These states are calculated without spin–orbit coupling, which would split Rb 4p and Te 5p.", "The remaining notes are on the crystal's structure and ground state.", "The gap in r²SCAN is typically 20 to 30% too narrow, by our tests."], "values": {"filled_shells": {"Rb 4p": {"electrons_per_atom": 6.0, "centre_eV": -8.46, "lower_mark_eV": -8.6, "upper_mark_eV": -8.3}, "Nb 4d": {"electrons_per_atom": 2.5, "centre_eV": -3.51, "lower_mark_eV": -5.2, "upper_mark_eV": -1.8}, "Te 5s": {"electrons_per_atom": 1.3, "centre_eV": -7.68, "lower_mark_eV": -9.6, "upper_mark_eV": -0.7}, "Te 5p": {"electrons_per_atom": 1.8, "centre_eV": -3.99, "lower_mark_eV": -5.3, "upper_mark_eV": -0.9}, "O 2p": {"electrons_per_atom": 4.9, "centre_eV": -2.28, "lower_mark_eV": -4.9, "upper_mark_eV": -0.5}}, "shares_within_0.3_eV_of_the_valence_band_top_percent": {"O 2p": 88, "Te 5p": 5, "Te 5s": 5, "Nb 4d": 1, "the rest": 2}, "shares_within_0.3_eV_of_the_conduction_band_bottom_percent": {"Nb 4d": 80, "O 2p": 8, "Te 5p": 7, "the rest": 5}, "shares_of_the_highest_filled_state_percent": {"O 2p": 87, "Te 5s": 5, "Te 5p": 5, "the rest": 2}, "shares_of_the_lowest_empty_state_percent": {"Nb 4d": 79, "Te 5p": 10, "O 2p": 6, "the rest": 5}}, "structure": {"cell": {"a": 4.029, "b": 14.983, "c": 17.573}, "sites": [["Rb", "4d", 0.2207, 0.0752, 0.25], ["Nb", "4d", 0.2416, 0.7936, 0.25], ["Nb", "8e", 0.2358, 0.6506, 0.0696], ["Te", "8e", 0.3816, 0.0872, 0.5968], ["O", "4c", 0.7029, 0.25, 0], ["O", "4d", 0.2067, 0.2997, 0.25], ["O", "8e", 0.21, 0.1466, 0.068], ["O", "8e", 0.2867, 0.5677, 0.5234], ["O", "8e", 0.2945, 0.7077, 0.1679], ["O", "8e", 0.2978, 0.6046, 0.6736], ["O", "8e", 0.2993, 0.5306, 0.1274]], "relaxed_in": "r²SCAN", "starting_structure": "a calculated one from the Materials Project"}, "ground_state": {"method": "r²SCAN", "program": "our DFT code", "energy_above_hull_meV_per_atom": 0, "magnetic_order": "none"}, "notes_on_the_results": {"notes": ["The highest energy at which Rb 4p holds most of the states is −8.30 eV, and the next band begins 2.65 eV above that."]}, "run_times": {"this_property": ["Our DFT code, r²SCAN single point with density of states (72 atoms, 54 k-points, 224-point k-mesh for the density of states): 16 min on 16 vCPUs (Intel Xeon)."]}}